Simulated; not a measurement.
{"step": "H2* → 2 H*", "covered_by": "O*, 12 in the cell, or 11.9 a nm²", "face": "Rh(111)", "about": "Part of a network of reactions for the thermal atomic layer deposition of Rh on itself. The slab was cut from the crystal at rev-vdW-DF2's lattice (a = 3.811 Å), and is 6.6 Å thick, with its lowest 50% of atoms held. In rev-vdW-DF2's tests of this slab with Cl, CO and an adatom, a finer k-mesh than the energies' moved an energy of adsorption by up to 0.01 eV (0.6%), a wider cell (where the site was the same) by 0.04 eV (2.1%), and more held layers by 0.06 eV (3.0%), where the percentages are of those energies' mean size. The clean slab has no moment in rev-vdW-DF2, but r²SCAN+rVV10 has a magnetic state that is 3 meV an atom lower, which isn't used.", "method": "Plane-wave PAW DFT in our DFT code. rev-vdW-DF2 made the structures and vibrations, from starts that learned potentials proposed, and r²SCAN+rVV10, optB88-vdW and RPBE are single points on those structures. optB88-vdW is close kin to rev-vdW-DF2, so their agreement shows little. RPBE has no dispersion, so it binds large fragments too weakly, to the slab and to each other. A star marks what is adsorbed. Energies are electronic, with no zero-point energy unless they say so. PET-MAD ran with D3 dispersion. The slab is Rh64, with its lowest 32 atoms held, in a cell of 1.01 nm² by 22.5 Å, with a dipole correction. Its k-mesh is 2×2 shifted for structures and 3×3 shifted for energies, which are extrapolated from a Gaussian smearing of 0.2 eV. Each energy had a search for lower electronic states. rev-vdW-DF2's also tested for a magnet, and the other methods have spin only where it found one. In a bond or a structure the slab's atoms are marked (s) and the layer's (l), and z is from the slab's highest atom under the layer alone. Atoms count as bonded within 1.22 times the sum of their covalent radii plus 0.1 Å, and hollows of different stacking aren't told apart. Wavenumbers are with the slab held still, so by the reduced mass the stretch of a bond to one of its atoms is too low, by up to about half where that atom is much the lighter. The layer is held still too, so the stretch of a heavy atom's bond to one of its light atoms can be several times too low. The layer's copies are spectators, and whatever the equation names is added to them. Every structure has that same count, which stay whole on the slab but are arranged anew, and its energy is taken against the layer alone, as its own search arranged it, which needn't be the lowest way. What is added can squeeze the spectators into the rest of a small cell, which can cost more than on a wide face at this coverage. Only a metal atom that is added, bare or in a complex, may bond to spectators, and not if one of its ligands is their like. Any other bond to one counts as another species, and so as another step. Whether such a layer would form, or last at a process's temperature, isn't tested here. Each reactant and product is at its lowest found, in a cell of its own with the whole layer. But H2* was sought by landing the free molecule, so a lower form may lie behind a barrier. A path may pass through such a form, and the values still count from the given one.", "the_layer_alone_in_rev-vdW-DF2": {"copies_by_their_bonds": {"O to 3 Rh": 12}}, "search": "The learned potential PET-MAD began 18 scans and 40 guesses with the bonds half made, tried tops in 64 further arrangements of the spectators, and refined the lowest. DFT tried 3 of its lowest paths, and a lower one may exist. Moves between sites, of the spectators too, are taken to be faster than the step.", "known_errors": ["Against 15 barriers of small molecules on Ru, Rh, Ir and NiAl, derived from measurements (three are those of functionals that match molecular beams, one of them RPBE), the mean absolute error was 0.41 eV (46% of the mean size) in rev-vdW-DF2, 0.50 (55%) in r²SCAN+rVV10, 0.35 (39%) in optB88-vdW and 0.16 (18%) in RPBE. On average rev-vdW-DF2 put the 7 from the gas 0.56 eV (77%) too low, the 5 splittings on the surface 0.29 eV (31%) too low and the 3 recombinations 0.28 eV (22%) too high. In rev-vdW-DF2, 29 differences between them of over 0.2 eV (0.87 on average) were 58% off, and 86% had the right sign. So rev-vdW-DF2 missed our pass mark (0.2 eV and 25%, with differences under 50% off and 85% right in sign). RPBE met it. Trends between faces are barely tested. No measured case had a halogen, a precursor or a large ligand, or was on Mo or a silicide.", "That check is of clean faces. Among spectators only two values were checked, water's binding among O on Ru and CO's barrier to burning among O on Rh (with 0.44 of a layer, against the measured 0.5), and the mean absolute error was 0.18 eV (20% of the mean size) in rev-vdW-DF2, 0.33 (37%) in r²SCAN+rVV10, 0.18 (21%) in optB88-vdW and 0.27 (30%) in RPBE. These are too few for a pass.", "A lower arrangement may exist. A fragment that is no step's reactant has seldom had such a start.", "Of 161 random states and tops on covered faces, a search twice as long from another seed found one lower by over 0.1 eV for 29 (18%), by 1.12 eV at most, and only a higher one for 25. It found one for 1 of the 2 that had none.", "In 14 random cases with no spin in the narrower cells, VASP's r²SCAN+rVV10 gave the saddles' heights over their two ends within 0.008 eV of this program's on average (1.0% of their mean size), and 0.04 eV at worst."], "outcome": "The top is a saddle that was converged on DFT's forces, with a negative curvature along its mode. DFT relaxations from its two sides gave the structures before and after it. Those could stop at 0.05 eV/Å, so either may be a shelf and no true minimum.", "top_above_the_reactants_eV": {"covered": {"rev-vdW-DF2": 0.19, "r²SCAN+rVV10": 0.16, "optB88-vdW": 0.25, "RPBE": 0.21, "range": "0.09 eV, 44% of their mean size (0.09 eV without RPBE)"}, "clean": {"rev-vdW-DF2": 0.02, "r²SCAN+rVV10": 0.01, "optB88-vdW": 0.04, "RPBE": 0.03}}, "top_above_the_free_molecule_eV": {"covered": {"rev-vdW-DF2": 0.09, "r²SCAN+rVV10": -0.14, "optB88-vdW": 0.18, "RPBE": 0.33, "range": "0.47 eV, 254% of their mean size (0.32 eV without RPBE)", "signs": "differ"}, "clean": {"rev-vdW-DF2": -0.45, "r²SCAN+rVV10": -0.64, "optB88-vdW": -0.35, "RPBE": -0.19}}, "top_above_the_products_eV": {"covered": {"rev-vdW-DF2": 0.32, "r²SCAN+rVV10": 0.35, "optB88-vdW": 0.31, "RPBE": 0.41, "range": "0.10 eV, 29% of their mean size (0.04 eV without RPBE)"}, "clean": {"rev-vdW-DF2": 0.59, "r²SCAN+rVV10": 0.63, "optB88-vdW": 0.57, "RPBE": 0.55}}, "reaction_energy_eV": {"covered": {"rev-vdW-DF2": -0.13, "r²SCAN+rVV10": -0.19, "optB88-vdW": -0.07, "RPBE": -0.2, "range": "0.13 eV, 88% of their mean size (0.12 eV without RPBE)", "signs": "agree"}, "clean": {"rev-vdW-DF2": -0.57, "r²SCAN+rVV10": -0.62, "optB88-vdW": -0.53, "RPBE": -0.53}}, "rise_of_the_top_from_the_clean_face_eV": {"rev-vdW-DF2": 0.54, "r²SCAN+rVV10": 0.5, "optB88-vdW": 0.53, "RPBE": 0.52, "range": "0.04 eV, 8% of their mean size (0.04 eV without RPBE)", "signs": "agree"}, "entrance": "PET-MAD pressed the molecule through the layer onto the slab and lifted it off in several ways, and DFT relaxed only the highest point of the lowest one or two, with the height of its centre held and springs that keep its bonds from stretching far, which can raise it. A point whose layer then moved by over 0.8 Å is passed over, so the easiest way in may be lower. It lay 3.0 Å from the slab, and at 0.11 eV against the free molecule in rev-vdW-DF2. It was still 1.5 Å above the layer there, so that energy probably comes from bending the molecule or rearranging the layer, which weren't told apart. It may be a real cost of getting ready to bind, or may be the search's.", "rates": {"about": "By transition-state theory, at kT/h over the highest in free energy of the top and the two sides, with no tunnelling, diffusion or count of equivalent paths. Where two fragments meet, a constant is per site, and is to be multiplied by both coverages. The adsorbate's atoms vibrate harmonically on a rigid slab, with imaginary modes and those under 50 cm⁻¹ raised to that, which understates the entropy of what is loosely bound. They leave out the layer's own vibrations and the entropy of its arrangements.", "°C": [200, 300, 400], "forward": {"rev-vdW-DF2_zero_point_change_to_the_top_eV": -0.07, "rev-vdW-DF2_prefactor_over_the_top_at_300_°C_per_s": "4.7e+12", "log10_rate_constant_per_s": {"rev-vdW-DF2": [11.4, 11.7, 11.8], "r²SCAN+rVV10": [11.7, 11.9, 12.0], "optB88-vdW": [10.8, 11.1, 11.4], "RPBE": [11.2, 11.5, 11.7], "range": [0.9, 0.8, 0.6], "range_without_RPBE": [0.9, 0.8, 0.6]}}, "backward": {"rev-vdW-DF2_zero_point_change_to_the_top_eV": -0.05, "rev-vdW-DF2_prefactor_over_the_top_at_300_°C_per_s": "2.5e+13", "log10_rate_constant_per_s": {"rev-vdW-DF2": [10.4, 11.0, 11.5], "r²SCAN+rVV10": [10.1, 10.8, 11.3], "optB88-vdW": [10.5, 11.1, 11.5], "RPBE": [9.5, 10.2, 10.8], "range": [1.0, 0.9, 0.7], "range_without_RPBE": [0.4, 0.3, 0.2]}}, "from_the_gas": {"about": "Of an ideal gas that is trapped at every collision, and then either leaves or takes this step, on 15 sites a nm². It assumes a free way to where the path begins, which may be a ready hole in the layer, so the real chance may be orders of magnitude lower.", "collisions_per_site_and_s_at_10_Pa": [57000.0, 52000.0, 48000.0], "log10_chance_per_collision_if_the_way_in_is_free": {"rev-vdW-DF2": [-2.7, -2.4, -2.3], "r²SCAN+rVV10": [-0.4, -0.5, -0.6], "optB88-vdW": [-3.6, -3.2, -3.0], "RPBE": [-5.2, -4.5, -4.1], "range": [4.8, 4.0, 3.5], "range_without_RPBE": [3.2, 2.7, 2.4]}}}, "in_rev-vdW-DF2": {"apart": {"H2*": "H to 1 Rh (×2)", "H*": "H to 3 Rh"}, "along_the_path": {"before": {"eV_against_the_top_on_the_structures_mesh": -0.19, "parting_H1–H2_Å": 0.84, "bonded": "H to 1 Rh (×2)"}, "top": {"eV_against_the_top_on_the_structures_mesh": 0.0, "parting_H1–H2_Å": 1.26, "bonded": "H to 1 Rh (×2)"}, "after": {"eV_against_the_top_on_the_structures_mesh": -0.08, "parting_H1–H2_Å": 1.86, "bonded": "H to 3 Rh; H to 1 Rh"}}, "at_the_top": {"bonds_to_the_slab_Å": {"H1–Rh(s)": [1.65], "H2–Rh(s)": [1.6]}, "bader_charge_e": 0.04, "bader_charges_e": {"H1": 0.02, "H2": 0.02}, "work_function_eV": {"the_layer_alone": 6.73, "with_it": 6.52}, "wavenumbers_cm-1": "751i 352 416 443 1724 1954", "to_the_nearest_spectators_Å": ["H1–O(l) 2.54", "H1–O(l) 2.69", "H2–O(l) 2.81"], "structure_Å": "H1 0.00 0.00 1.12; H2 0.97 0.74 1.45; Rh(s) 0.85 0.63 -0.14; O(l) 0.92 -2.37 1.16; O(l) -1.70 2.08 1.19; O(l) 3.44 2.04 1.16"}}, "notes": ["In RPBE the reactant lies above the free molecule at this structure, so barriers and rates from that state mean little there."], "doubts": ["Some of these results are doubtful; see the notes after them."], "notes_on_the_results": {"doubts": ["On PET-MAD 30 of 40 starts of H2* on the clean face broke up, so it may split as it lands. Its state is only the lowest that stayed whole."]}, "run_times": ["a search for a fragment's layers with the learned potential PET-MAD (84 atoms): 712 s on 16 vCPUs (AMD EPYC).", "anneals by molecular dynamics, and relaxations with a learned potential, and not DFT (76 atoms): 110 s on one shared H100.", "relaxations with a learned potential, and not DFT (76 atoms): 1 s on one shared H100.", "rev-vdW-DF2 relaxation of a slab in our DFT code, 5 runs (76 atoms): 27 to 50 s each on 16 vCPUs (AMD EPYC).", "rev-vdW-DF2 single point on a slab in our DFT code, with a search for lower electronic states, 3 runs (76 to 78 atoms): 16 to 387 s each on 16 vCPUs (AMD EPYC).", "a search for a fragment's poses with the learned potential PET-MAD (66 atoms): 152 s on 16 vCPUs (AMD EPYC).", "a search for a step's saddles with the learned potential PET-MAD, 2 runs (66 to 78 atoms): 531 to 791 s each on 16 vCPUs (AMD EPYC).", "a search for a fragment's poses among spectators with the learned potential PET-MAD (78 atoms): 165 s on 16 vCPUs (AMD EPYC).", "rev-vdW-DF2 search for a saddle and its ends in our DFT code, with the learned potential PET-MAD choosing the steps (78 atoms): 637 s on 16 vCPUs (AMD EPYC).", "r²SCAN+rVV10 single point on a slab in our DFT code, with a search for lower electronic states, 2 runs (76 to 78 atoms): 114 to 257 s each on 16 vCPUs (AMD EPYC).", "optB88-vdW single point on a slab in our DFT code, with a search for lower electronic states, 2 runs (76 to 78 atoms): 37 to 70 s each on 16 vCPUs (AMD EPYC).", "RPBE single point on a slab in our DFT code, with a search for lower electronic states, 2 runs (76 to 78 atoms): 30 to 56 s each on 16 vCPUs (AMD EPYC).", "rev-vdW-DF2 force constants of an adsorbate by finite differences in our DFT code (78 atoms): 211 s on 16 vCPUs (AMD EPYC)."]}